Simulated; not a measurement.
{"formula": "Li3NiCoMnO6", "space_group": "C2", "property": "the optical frequencies, with the atoms that move in each", "method": {"name": "lattice dynamics at Γ, starting from the crystal as relaxed in r²SCAN+rVV10", "program": "our DFT code", "run_in": "r²SCAN+rVV10", "as_run": ["Our DFT code calculated the vibrations at Γ from displacements in r²SCAN+rVV10, for the relaxed crystal, in its magnetic order."], "in_general": "The harmonic frequencies at the zone centre of the primitive cell are calculated in the ground state's own method and magnetic order, for a metal or an insulator. They leave out the longitudinal shift, anharmonicity and the rest of the zone, so they can't show that a crystal is stable. Against 15 or more crystals' measurements, r²SCAN's and HSE06's highest frequency was typically 2 or 3% off, more if soft. Our DFT code gives the force constants, or VASP the forces on displaced atoms, from which our own scripts take them. The scripts impose the crystal's symmetry and the acoustic sum rule, and find the modes.", "caveats": ["The real crystal has Ni, Co and Mn mixed on one site. This is an ordered model of it."]}, "notes": ["Our DFT code calculated the vibrations at Γ from displacements in r²SCAN+rVV10, for the relaxed crystal, in its magnetic order."], "values": {"lowest_optical_vibration_at_Γ_in_cm⁻¹": 192, "highest_vibration_at_Γ_without_the_longitudinal_shift_in_cm⁻¹": 614}, "structure": {"cell": {"a": 4.938, "b": 8.521, "c": 4.977, "beta": 109.42}, "sites": [["Li", "2a", 0, 0, 0], ["Li", "2a", 0, 0.3307, 0], ["Li", "2a", 0, 0.6702, 0], ["Ni", "2b", 0, 0.1665, 0.5], ["Co", "2b", 0, 0.8328, 0.5], ["Mn", "2b", 0, 0.499, 0.5], ["O", "4c", 0.2237, 0.6647, 0.7271], ["O", "4c", 0.2474, 0.4908, 0.2766], ["O", "4c", 0.2507, 0.3428, 0.7258]], "relaxed_in": "r²SCAN+rVV10", "starting_structure": "a calculated one from the Materials Project"}, "notes_on_the_results": {"notes": ["Optical vibrations at Γ in cm⁻¹, each with the element that has the largest share of its kinetic energy: 192 (63% Ni), 226 (88% Li), 247 (91% Li), 265 (32% Mn), 279 (68% Ni), 282 (61% Ni), 326 (70% Li), 331 (34% Li), 338 (36% Mn), 356 (80% Li), 363 (89% Li), 392 (54% Li), 392 (65% Li), 405 (61% O), 410 (57% O), 415 (73% O), 425 (65% Li), 453 (52% Li), 461 (87% O), 465 (83% O), 473 (84% O), 488 (85% O), 496 (80% O), 506 (75% O), 507 (72% O), 522 (94% O), 529 (97% O), 535 (95% O), 546 (78% O), 552 (84% O), 574 (99% O), 582 (43% O), 614 (100% O). In a polar crystal these are the transverse frequencies.", "Each element's frequency in cm⁻¹, if one of its atoms moved in every primitive cell, all in step, with the other atoms held, as a root mean square over sites and directions: Li 361, Ni 261, Co 365, Mn 358 and O 479. The root mean square of all the frequencies at Γ, with the three acoustic ones as zero, is 418 cm⁻¹."]}, "run_times": {"this_calculation": ["Our DFT code, r²SCAN+rVV10 finite-difference Γ-point phonons with their ground state (24 atoms, 80 k-points, spin-polarised): 2.6 h on 16 vCPUs (AMD EPYC)."]}}